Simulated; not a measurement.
{"formula": "C28H32B2N8O2S4U", "space_group": "P-1", "property": "spin–orbit splittings at the band edges", "method": {"name": "r²SCAN with spin–orbit coupling", "program": "dft", "known_error": "In our tests on 11 semiconductors with no atom heavier than tellurium, r²SCAN's split-off energies were typically 5% under the measured ones (in Carrier and Wei, arXiv:cond-mat/0403409), while its gaps are usually too narrow, and its spin splittings have had only one test against measurement (Sakano et al., arXiv:1205.3005)."}, "notes": ["The bands, and so the gap, were made self-consistent with spin–orbit coupling, with no atom moved.", "The crystal has an inversion, which with time reversal keeps every level twofold, so no band's spins are split.", "Coordinates of k are in the reciprocal axes of the conventional cell.", "The remaining notes are on the crystal's structure and ground state.", "With spin–orbit coupling a gap in r²SCAN+rVV10 is usually too narrow, so it needn't be nearer the real one than the gap without."], "caution": "The crystal's structure or ground state is in some doubt; see the notes after the results.", "values": {"r²SCAN_gap_without_the_coupling_eV": 1.53, "r²SCAN_gap_with_the_coupling_eV": 1.39, "valence_top_at": "Γ", "conduction_bottom_at": "zone-boundary point k = (0, 0, 0.5)", "valence_spin_splitting_meV": 0, "valence_spin_splitting_coefficient_α_eV_Å": 0, "conduction_spin_splitting_meV": 0, "conduction_spin_splitting_coefficient_α_eV_Å": 0}, "structure": {"cell": {"a": 7.455, "b": 8.505, "c": 13.089, "alpha": 83.58, "beta": 79.43, "gamma": 79.69}, "sites": [["N", "2i", 0.1146, 0.9873, 0.3004], ["N", "2i", 0.1586, 0.8669, 0.7015], ["N", "2i", 0.2824, 0.5361, 0.9769], ["N", "2i", 0.3272, 0.6614, 0.8213], ["H", "2i", 0.1217, 0.6808, 0.6133], ["H", "2i", 0.1184, 0.5577, 0.1246], ["H", "2i", 0.1372, 0.5637, 0.4447], ["H", "2i", 0.1406, 0.3999, 0.615], ["H", "2i", 0.2249, 0.1368, 0.3871], ["H", "2i", 0.2408, 0.3121, 0.934], ["H", "2i", 0.248, 0.786, 0.2258], ["H", "2i", 0.2723, 0.373, 0.1069], ["H", "2i", 0.2977, 0.7918, 0.3535], ["H", "2i", 0.296, 0.469, 0.736], ["H", "2i", 0.3589, 0.5517, 0.1199], ["H", "2i", 0.3644, 0.4832, 0.2918], ["H", "2i", 0.3955, 0.9172, 0.2471], ["H", "2i", 0.3853, 0.1662, 0.6305], ["H", "2i", 0.3785, 0.9086, 0.5217], ["H", "2i", 0.4178, 0.8972, 0.7582], ["U", "1a", 0, 0, 0], ["B", "2i", 0.3548, 0.7928, 0.7285], ["C", "2i", 0.049, 1.0029, 0.7333], ["C", "2i", 0.0608, 0.7913, 0.6476], ["C", "2i", 0.1088, 0.1189, 0.3539], ["C", "2i", 0.2426, 0.4591, 0.4523], ["C", "2i", 0.2453, 0.3692, 0.5477], ["C", "2i", 0.2563, 0.5024, 0.0894], ["C", "2i", 0.2742, 0.8623, 0.2809], ["C", "2i", 0.2663, 0.4316, 0.9075], ["C", "2i", 0.2934, 0.5101, 0.8112], ["C", "2i", 0.3192, 0.6764, 0.9239], ["C", "2i", 0.3733, 0.4136, 0.3659], ["C", "2i", 0.3832, 0.2372, 0.5564], ["C", "2i", 0.4845, 0.8045, 0.53], ["C", "2i", 0.4877, 0.7202, 0.6282], ["O", "2i", 0.079, 0.1567, 0.0512], ["S", "2i", 0.1015, 0.1434, 0.8032], ["S", "2i", 0.3563, 0.8375, 0.9812]], "relaxed_in": "r²SCAN+rVV10", "starting_structure": "a measured one from the Crystallography Open Database"}, "ground_state": {"method": "r²SCAN+rVV10", "program": "dft", "energy_above_hull_meV_per_atom": 216, "magnetic_order": "none"}, "notes_on_the_results": {"notes": ["Without the coupling, neither edge is a threefold level that lies clear of the other bands, so no split-off energy is given.", "The remaining notes are on the crystal's structure and ground state.", "In our tests on crystals of molecules, so narrow a gap in r²SCAN+rVV10 was typically 25 to 40% narrower than HSE06's, which may itself be too narrow."]}, "run_times": {"this_property": ["r²SCAN single point, 2 runs (77 atoms): 18 s (18 k-points) and 53 s (60 k-points) on 16 vCPUs (Intel Xeon).", "r²SCAN single point with band energies, 2 runs (77 atoms, 18 k-points): 38 s (bands at 15 k-points) and 60 s (bands at 65 k-points) on 16 vCPUs (Intel Xeon).", "r²SCAN+SOC single point with band energies (77 atoms, 18 k-points, with a search for the band edges over many further k-points): 25 s on 16 vCPUs (AMD EPYC).", "Together these used 52 vCPU-minutes."]}}